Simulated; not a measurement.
{"formula": "Cs3Fe2Cl9", "space_group": "P6_3/mmc", "property": "magnetic ordering temperature, exchange couplings and magnons", "method": {"name": "r²SCAN+U+rVV10 (U = 2.5 eV on Fe) fit to collinear orders' energies, with a classical Monte Carlo", "program": "The DFT code and UppASD 6.0.2", "known_error": "On oxides and fluorides with a U it was mostly too low, and came within a quarter of the measured ordering temperature for 7 of 9 in our first test but only 1 of 11 in a second, where it gave 0.1 to 2 times the measured one, and it was far too high for a ferromagnetic iodide."}, "notes": ["These values belong to the calculated collinear order, which may well not be the real one, and another order would have others.", "The couplings are from the energies of collinear orders, with the relaxed crystal held. 8 runs were made, in cells of up to 56 atoms. The k-meshes have 8 to 32 points.", "The Curie–Weiss temperature is much rougher than an ordering temperature, and can have the wrong sign where couplings compete.", "A coupling's neighbours are the number of such pairs that an atom of its first site has, on average.", "With the same couplings, quantum spins S would have mean-field and Curie–Weiss temperatures (S + 1)/S times as large as these classical ones.", "With a U the couplings and magnons may still be too strong. Classical spins order too low, which can hide that in the temperature.", "The remaining notes are on the crystal's structure and ground state.", "In our tests on five chlorides and bromides, the gap in r²SCAN with a U was up to 1.5 eV too narrow.", "r²SCAN+U+rVV10 can choose the wrong magnetic order, or give one to a crystal that really has none."], "caution": "Some of these results are doubtful; see the notes after them.", "values": {"neel_temperature_K": null, "mean_field_temperature_K": null, "curie_weiss_temperature_K": -8.0, "model_keeps_the_order": null, "magnon_bandwidth_meV": null, "mean_spins_with_what_they_induce_μB": {"Fe": 5.0}, "chief_couplings": [{"pair": "Fe–Fe", "distance_Å": 3.38, "neighbours": 1, "spins": "parallel", "J_meV": 4.69}, {"pair": "Fe–Fe", "distance_Å": 6.87, "neighbours": 3, "spins": "67% opposed", "J_meV": -0.8}, {"pair": "Fe–Fe", "distance_Å": 7.19, "neighbours": 6, "spins": "67% opposed", "J_meV": -0.73}]}, "structure": {"cell": {"a": 7.195, "c": 17.697}, "sites": [["Cs", "2b", 0, 0, 0.25], ["Cs", "4f", "1/3", "2/3", 0.0816], ["Fe", "4f", "1/3", "2/3", 0.6545], ["Cl", "6h", 0.5154, 0.0308, 0.25], ["Cl", "12k", 0.1746, 0.3492, 0.5891]], "relaxed_in": "r²SCAN+U+rVV10 (U = 2.5 eV on Fe)", "starting_structure": "a measured one from the Crystallography Open Database"}, "measured": ["The measured magnetic order is antiferromagnetic, collinear, with k = (1/2, 0, 0), at 1.6 K, by neutron diffraction, on a powder (Gao et al., arXiv:2405.18973, 2024).", "The measured Néel temperature is about 5.4 K, by neutron diffraction, on a powder (Gao et al., arXiv:2405.18973, 2024).", "A real order can be non-collinear, or repeat over a longer distance than any of the few arrangements that are calculated."], "ground_state": {"method": "r²SCAN+U+rVV10", "program": "dft", "energy_above_hull_meV_per_atom": 0, "magnetic_order": "antiferromagnetic"}, "notes_on_the_results": {"notes": ["They are fitted to E = −Σ J e·e over pairs of unit vectors, so a positive J favours parallel spins. There are 3 couplings, out to 7.2 Å, which take in those of longer bonds. The fit misses the energies by 0.09 meV per spin, where those energies span 9.2 meV per spin.", "All of one atom's couplings add up to: Fe +6.94 meV. In such a sum each counts as positive where it favours this order. In the model, parallel spins lie 4.5 meV per spin above this order, with the structure held.", "Cooled in UppASD, the model ends in a spiral or canted state, 0.07 meV per spin below this order. That gain is 2.1% of the cooled state's energy. In that state the Fe–Fe pairs at 7.19 Å that are parallel in this order have a mean cosine of −0.81, and the Fe–Fe pairs at 7.19 Å that are opposed in this order have a mean cosine of −0.28. The gain is under twice what the fit misses its own energies by, so it doesn't show which state is really lower.", "In a classical Monte Carlo (UppASD) the cooled state orders at 5.6 K, against 27 K in mean field. Since that state isn't the collinear order that was calculated, neither of its temperatures is given as a value. In one direction the order has next to no stiffness, so the Monte Carlo's figure depends much on the shape of the sample that was simulated, and isn't given as a value."]}, "run_times": {"this_property": ["r²SCAN+U+rVV10 single point, 8 runs (spin-polarised): from 14 s (28 atoms, 32 k-points) to 23 s (56 atoms, 8 k-points) on 16 vCPUs (AMD EPYC), summing to 2.5 min.", "UppASD, classical Heisenberg Monte Carlo temperature scan with the model's ground state (8 spins and 40 couplings per cell, supercells of some thousands of spins): 2.6 min on 16 vCPUs (AMD EPYC).", "Together these used 81 vCPU-minutes."]}}